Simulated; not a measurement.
{"formula": "NaLiPbO3", "space_group": "C2/m", "property": "band gap", "method": {"name": "HSE06, without phonons or spin–orbit coupling, but for the values that name the coupling", "program": "dft", "known_error": "In our tests on 150 semiconductors to which it gave 1 to 4 eV, HSE06 missed the measured gap by 0.3 eV on average, and was up to about 1 eV too narrow in ionic ones."}, "notes": ["The change that spin–orbit coupling makes to the gap is from HSE06 made self-consistent with it.", "Coordinates of k are in the reciprocal axes of the conventional cell."], "values": {"band_gap_eV": 2.8, "gap_type": "indirect", "valence_top_at": "zone-boundary point k = (0, 0, 0.5)", "conduction_bottom_at": "Γ", "least_direct_gap_eV": 2.91, "least_direct_gap_at": "Γ", "band_gap_with_spin_orbit_eV": 2.8, "least_direct_gap_with_spin_orbit_eV": 2.91}, "structure": {"cell": {"a": 5.63, "b": 9.653, "c": 5.591, "beta": 108.37}, "sites": [["Na", "4g", 0, 0.3426, 0], ["Li", "2a", 0, 0, 0], ["Li", "2d", 0, 0.5, 0.5], ["Pb", "4h", 0, 0.167, 0.5], ["O", "4i", 0.2082, 0, 0.7431], ["O", "8j", 0.2419, 0.3321, 0.7202]], "relaxed_in": "r²SCAN", "starting_structure": "a calculated one from the Open Quantum Materials Database"}, "ground_state": {"method": "r²SCAN", "program": "dft", "energy_above_hull_meV_per_atom": 8, "band_gap_eV": 1.96, "band_gap_with_spin_orbit_eV": 1.96, "magnetic_order": "none"}, "run_times": {"this_property": ["HSE06 single point with band energies, 2 runs (12 atoms): 10 s (3×3×3 k-mesh, bands at 1 k-point) and 15 s (4×4×4 k-mesh, bands at 3 k-points) on 16 vCPUs (Intel Xeon).", "HSE06+SOC single point with band energies (12 atoms, 3×3×3 k-mesh, bands at 1 k-point): 71 s on 16 vCPUs (Intel Xeon).", "Together these used 26 vCPU-minutes."]}}